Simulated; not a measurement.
{"material": "amorphous Ta₅₇Zr₄₃ oxide", "family": "amorphous high-κ oxides", "design": {"base": "Zr", "second": "Ta", "second_percent": 57, "third": null, "third_percent": 0, "fourth": null, "fourth_percent": 0, "nitrogen": 0}, "nominal_atomic_percent": {"O": 69.56, "Ta": 17.35, "Zr": 13.09}, "method": "One cell of this glass, which learned potentials quenched from the melt and DFT then relaxed. One cell's values scatter about the glass's. Springs kept the hot anions from pairing. So fast a quench leaves more disorder than a real glass has, and the composition may really crystallise or unmix. VASP then calculated the cells in r²SCAN+rVV10 at one k-point, without spin. A learned potential proposes how the ions follow a strain or a field, and directions in which it slides are pinned. That can leave one cell's modulus a fifth too high. The moduli are Voigt's averages, an upper bound. Neighbours are counted within 1.32 times the cation's usual distance to its three nearest anions, and their means are over the cations. The mean bond length averages each kind of bond's median. The formation energy is from the elements' crystals and molecules, with no correction. The electrons' responses are plain r²SCAN's. The spectrum is of independent electrons on a finer mesh, with the empty bands raised by HSE06's shift. Tauc's line is fitted where α is 30,000 to 200,000 per cm, and no gap is given where it ends well below the cells' lowest transitions. The index is at 633 nm, from ε∞ in a finite field, with that spectrum's dispersion.", "check_against_measurements": {"summary": "Against measurements on dense films and bulk glasses of oxides and oxynitrides, this method's mean error, and its root-mean-square error in a change, were: density 1% low and 5% (45 cases); Young's modulus 18% low and 21% (29 cases); index 1% high and 3% (34 cases); dielectric constant κ 3% low and 37% (76 cases); Tauc gap 13% low and 23% (31 cases, and 1 with no value). Over amorphous materials of all sorts, they were 1% high and 2% for 50 bond lengths, and 1% high and 13% for 53 coordination numbers. No formation energy or thermal conductivity was compared.", "properties": {"density": {"bar": "met", "least_change_taken_as_resolved": "12%"}, "Young's modulus": {"bar": "missed, with an error in a change of 21% (23% among films), against a bar of 11% and 64% for predicting no change", "least_change_taken_as_resolved": "26%"}, "refractive index": {"bar": "missed, with an error in a change of 4.1% among films, against a bar of 3.5% and 19% for predicting no change", "least_change_taken_as_resolved": "7%"}, "dielectric constant κ": {"bar": "missed, with an error in a change of 37% (45% among films), against a bar of 15% and 90% for predicting no change", "least_change_taken_as_resolved": "57%"}, "Tauc gap": {"bar": "missed, with an error in a change of 23%, against a bar of 9% and 39% for predicting no change", "least_change_taken_as_resolved": "26%"}, "mean bond length": {"bar": "missed, with an error in a change of 2.7% among films, against a bar of 2% and 22% for predicting no change", "least_change_taken_as_resolved": "4%"}, "mean coordination number": {"bar": "missed, with an error in a change of 13% (15% among films), against a bar of 10% and 69% for predicting no change", "least_change_taken_as_resolved": "17%"}}}, "known_limit": "In the comparison with measurements, five of nine films with much La or Zr had a calculated κ of 1.6 to 1.8 times the measured one, though two of LaLuO₃ had a third too little. So a rise in κ that comes from adding either may not be real.", "atoms_in_the_cell": {"O": 71, "Ta": 18, "Zr": 13}, "density_g_per_cm3": 6.973, "youngs_modulus_gpa": 105.618, "mean_coordination": 6.065, "mean_bond_length_angstrom": 2.049, "formation_energy_ev_per_atom": -3.252, "bulk_modulus_gpa": 96.547, "shear_modulus_gpa": 40.077, "failures": [], "structure_from_the_learned_potential": {"cubic_cell_side_angstrom": 11.085, "positions_angstrom": {"O": [[4.943, 4.926, 10.634], [6.294, 0.574, 6.34], [7.576, 4.341, 1.701], [10.182, 3.893, 10.199], [0.677, 4.098, 4.043], [10.071, 4.398, 1.658], [8.585, 9.97, 8.432], [5.325, 5.891, 8.172], [9.712, 10.058, 0.595], [3.776, 9.733, 5.222], [4.965, 3.906, 6.893], [1.964, 8.918, 9.932], [4.406, 9.775, 8.188], [7.147, 3.091, 10.039], [7.024, 9.508, 3.155], [1.439, 9.292, 7.506], [4.616, 5.419, 4.449], [4.7, 3.951, 2.099], [6.712, 8.304, 9.3], [7.168, 0.85, 3.892], [10.246, 8.353, 9.763], [6.753, 3.371, 4.77], [0.81, 8.284, 0.973], [8.794, 7.64, 4.724], [10.998, 9.177, 5.061], [9.175, 1.385, 10.153], [4.605, 10.637, 2.772], [0.391, 1.433, 3.789], [1.935, 7.716, 3.801], [2.235, 10.728, 3.235], [5.823, 7.448, 0.619], [2.47, 2.187, 2.642], [1.146, 6.199, 10.197], [9.735, 1.821, 1.734], [4.21, 1.238, 4.737], [10.996, 1.71, 7.883], [2.07, 2.729, 5.837], [3.773, 7.382, 9.753], [6.967, 6.491, 2.988], [3.959, 2.125, 0.381], [1.457, 0.046, 0.516], [0.06, 10.67, 9.153], [4.997, 2.654, 8.92], [6.497, 9.175, 5.841], [0.455, 6.32, 5.711], [3.661, 7.414, 6.872], [2.751, 5.026, 6.54], [6.576, 6.462, 5.737], [7.176, 1.527, 1.001], [9.626, 10.505, 3.357], [2.825, 3.87, 9.72], [8.774, 5.117, 4.14], [9.314, 1.5, 5.14], [4.771, 10.795, 0.28], [4.976, 8.191, 3.489], [6.516, 0.279, 9.139], [3.377, 8.703, 1.432], [9.382, 7.2, 7.257], [8.637, 7.083, 0.893], [8.188, 1.813, 7.423], [2.657, 1.199, 8.113], [10.126, 4.241, 6.351], [7.238, 5.62, 9.735], [1.086, 4.03, 8.016], [10.471, 6.817, 2.797], [2.925, 5.875, 1.073], [1.468, 3.653, 0.653], [1.383, 0.219, 5.692], [10.208, 10.711, 6.768], [7.588, 4.353, 7.297], [7.293, 9.881, 0.658]], "Ta": [[7.501, 1.849, 5.534], [4.512, 5.713, 6.279], [3.59, 4.09, 0.581], [3.091, 8.54, 8.249], [0.344, 9.777, 10.925], [10.546, 0.088, 4.792], [1.137, 0.311, 7.604], [6.322, 4.147, 8.624], [2.43, 1.43, 4.418], [9.339, 0.815, 8.453], [8.872, 5.748, 2.328], [7.001, 7.867, 4.407], [3.25, 9.076, 3.609], [0.141, 7.512, 4.323], [2.369, 7.481, 0.249], [5.731, 6.678, 10.006], [0.861, 4.398, 9.906], [0.821, 4.388, 5.929]], "Zr": [[5.565, 9.22, 1.535], [3.216, 0.477, 1.398], [8.628, 5.664, 6.123], [8.426, 8.526, 10.714], [8.711, 3.055, 0.387], [6.11, 4.604, 3.298], [8.322, 0.107, 1.968], [5.79, 1.451, 10.527], [0.342, 2.989, 2.367], [5.626, 10.691, 4.623], [10.276, 8.817, 7.785], [3.215, 3.186, 7.827], [6.475, 9.898, 7.915]]}}, "structure_relaxed_by_dft": {"cubic_cell_side_angstrom": 10.993, "positions_angstrom": {"O": [[4.934, 4.824, 10.679], [6.207, 0.798, 6.286], [7.47, 4.381, 1.593], [10.044, 3.883, 10.046], [0.689, 4.103, 3.972], [9.982, 4.386, 1.581], [8.543, 9.818, 8.473], [5.196, 5.623, 8.124], [9.642, 9.927, 0.646], [3.793, 9.709, 5.256], [4.89, 3.79, 6.658], [2.027, 8.848, 9.905], [4.384, 9.723, 8.179], [7.113, 2.995, 9.876], [6.991, 9.473, 3.132], [1.468, 9.2, 7.467], [4.544, 5.465, 4.306], [4.59, 3.755, 2.115], [6.633, 8.139, 9.172], [7.178, 0.94, 3.894], [10.25, 8.258, 9.681], [6.673, 3.399, 4.512], [0.846, 8.169, 1.02], [8.759, 7.61, 4.711], [10.841, 9.117, 5.211], [9.125, 1.304, 10.229], [4.581, 10.527, 2.77], [0.354, 1.448, 3.791], [1.845, 7.736, 3.879], [2.215, 10.645, 3.251], [5.749, 7.333, 0.598], [2.398, 2.162, 2.57], [1.152, 6.168, 10.126], [9.599, 1.828, 1.786], [4.184, 1.32, 4.621], [10.939, 1.72, 7.941], [2.026, 2.705, 5.815], [3.785, 7.235, 9.68], [6.993, 6.52, 2.94], [3.87, 2.035, 0.313], [1.395, 0.058, 0.539], [0.075, 10.559, 9.111], [4.955, 2.632, 8.799], [6.523, 9.23, 5.806], [0.257, 6.273, 5.651], [3.764, 7.362, 6.828], [2.687, 5.07, 6.382], [6.52, 6.439, 5.715], [7.055, 1.537, 1.016], [9.548, 10.398, 3.386], [2.811, 3.873, 9.642], [8.812, 5.124, 4.063], [9.229, 1.55, 5.204], [4.723, 10.644, 0.263], [4.982, 8.098, 3.537], [6.509, 0.249, 9.078], [3.364, 8.627, 1.485], [9.224, 7.131, 7.262], [8.534, 6.977, 0.703], [8.127, 1.763, 7.505], [2.685, 1.209, 8.088], [10.04, 4.137, 6.329], [7.218, 5.443, 9.441], [1.108, 4.048, 7.923], [10.33, 6.928, 2.671], [2.883, 5.778, 1.165], [1.408, 3.598, 0.609], [1.355, 0.231, 5.679], [10.097, 10.672, 6.802], [7.49, 4.029, 6.874], [7.23, 9.805, 0.62]], "Ta": [[7.454, 2.063, 5.607], [4.5, 5.652, 6.143], [3.488, 3.979, 0.611], [3.11, 8.447, 8.216], [0.346, 9.631, 10.871], [10.422, 0.123, 4.827], [1.16, 0.318, 7.6], [6.336, 3.974, 8.38], [2.388, 1.419, 4.359], [9.293, 0.778, 8.507], [8.818, 5.773, 2.221], [6.935, 7.86, 4.388], [3.258, 9.005, 3.673], [0.007, 7.519, 4.296], [2.403, 7.38, 0.294], [5.698, 6.46, 9.932], [0.825, 4.379, 9.806], [0.819, 4.358, 5.853]], "Zr": [[5.537, 9.107, 1.521], [3.169, 0.412, 1.379], [8.641, 5.615, 6.007], [8.36, 8.508, 10.516], [8.605, 3.051, 0.366], [6.014, 4.61, 3.138], [8.245, 0.135, 1.985], [5.722, 1.409, 10.438], [0.299, 2.957, 2.338], [5.651, 10.78, 4.57], [10.24, 8.722, 7.679], [3.183, 3.192, 7.738], [6.432, 9.755, 7.874]]}}, "run_times": ["melt and quench on the learned potential PET-MAD-S 1.6 (with VASP's single points, to correct its pressure), 4 runs (102 atoms): 4,902 to 5,172 s each on 4 vCPUs (AMD EPYC).", "r²SCAN+rVV10 relaxation in VASP, 6 runs (98 to 102 atoms): 544 to 2,901 s each on 16 vCPUs (AMD EPYC).", "r²SCAN response to a field in VASP, 4 runs (98 to 102 atoms): 1,003 to 2,882 s each on 16 vCPUs (AMD EPYC, Intel Xeon).", "r²SCAN+rVV10 force constants in VASP, 4 runs (98 to 102 atoms): 520 to 809 s each on 16 vCPUs (AMD EPYC).", "r²SCAN+rVV10 elastic constants in VASP, 5 runs (98 to 102 atoms): 790 to 1,305 s each on 16 vCPUs (AMD EPYC, Intel Xeon).", "HSE06 levels in VASP, 4 runs (98 to 102 atoms): 275 to 381 s each on 16 vCPUs (AMD EPYC, Intel Xeon).", "r²SCAN optical spectrum in VASP, 4 runs (98 to 102 atoms): 503 to 1,409 s each on 16 vCPUs (AMD EPYC, Intel Xeon).", "r²SCAN+rVV10 elastic constants in VASP, with no result: 1,421 s on 16 vCPUs (AMD EPYC).", "melt and quench on the learned potential PET-MAD-S 1.6, 2 runs (98 to 102 atoms): 7,290 to 7,698 s each on 4 vCPUs (AMD EPYC)."]}